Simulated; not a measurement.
{"formula": "TaVW3", "space_group": "Cmcm", "property": "orbital make-up of the electronic states", "method": {"name": "r²SCAN, with Löwdin's projections of the states", "program": "our DFT code", "known_error": "In our tests on 61 crystals, our DFT code and VASP agreed within 0.05 eV on a centre and 1 point on a share nine times in ten, but another choice of orbitals often changes a share by 10 to 60% of itself, and typically moves a centre by 0.1 eV, or by 0.3 for an early metal's d and 0.7 for a metal's p."}, "notes": ["Our DFT code projects the states on free atoms' orbitals, made orthogonal by Löwdin's method, and our own script averages over energy, so counts and shares are approximate.", "A shell's centre is the mean energy of the middle 80% of its filled states, over all its element's atoms, and its marks are the means around their 10% and 90% points. Its count includes its share of the bonds, so a formally empty shell has one too.", "Energies are from the Fermi level, and states are counted down to −17 eV. A shell may have gaps between its marks, so its centre is a mean and needn't be a level. Weight in a distant band can pull a mark far out, and the centre too.", "Densities of states are of both spins, and are converged to about 5%, except beside narrow peaks and in dips. Those at the Fermi level are averaged over about 0.1 eV, so beside a steep edge they take in its tail.", "The rest of the states lies in shells that aren't named, such as most elements' outer s, or in no orbital, as between the atoms. Most metals' empty p shells aren't projected on, so their neighbours' counts and shares take in part of that weight.", "These states are calculated without spin–orbit coupling, which would split Ta 5d and W 5d."], "structure": {"cell": {"a": 4.46, "b": 15.723, "c": 4.471}, "sites": [["Ta", "4c", 0, 0.0526, 0.25], ["V", "4c", 0, 0.2491, 0.25], ["W", "4c", 0, 0.4468, 0.25], ["W", "4c", 0, 0.6543, 0.25], ["W", "4c", 0, 0.8469, 0.25]], "relaxed_in": "r²SCAN", "starting_structure": "a calculated one from the Alexandria database"}, "values": {"filled_shells": {"Ta 5d": {"electrons_per_atom": 4.1, "centre_eV": -2.31, "lower_mark_eV": -4.7, "upper_mark_eV": -0.5}, "V 3d": {"electrons_per_atom": 3.9, "centre_eV": -1.59, "lower_mark_eV": -3.7, "upper_mark_eV": -0.4}, "W 5d": {"electrons_per_atom": 5.0, "centre_eV": -2.33, "lower_mark_eV": -4.4, "upper_mark_eV": -0.6}}, "states_at_the_fermi_level_per_eV_per_atom": 0.51, "mean_states_per_eV_per_atom_in_ranges_from_the_fermi_level": {"−1.5 to 0 eV": 1.22, "−0.3 to 0 eV": 0.7, "0 to 0.3 eV": 0.43, "0 to 1.5 eV": 0.45}, "shares_at_the_fermi_level_percent": {"W 5d": 42, "V 3d": 21, "Ta 5d": 17, "the rest": 20}, "states_at_the_fermi_level_per_eV_per_atom_of_its_element": {"Ta 5d": 0.43, "V 3d": 0.55, "W 5d": 0.35}}, "ground_state": {"method": "r²SCAN", "program": "our DFT code", "energy_above_hull_meV_per_atom": 46, "magnetic_order": "none"}, "notes_on_the_results": {"notes": ["Within 1.5 eV of the Fermi level the density of states, per eV and atom and averaged over about 0.1 eV, is highest (1.64) at −0.85 eV. It stays above half of that from −2.63 to −0.23 eV, which reaches beyond those 1.5 eV. Within 1.5 eV of the Fermi level it is lowest (0.29) at +0.70 eV."]}, "run_times": {"this_property": ["Our DFT code, r²SCAN single point with density of states (10 atoms, 8×8×8 k-mesh, 15×15×15 k-mesh for the density of states): 46 s on 16 vCPUs (AMD EPYC)."]}}